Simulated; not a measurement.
{"formula": "Ca4As2Se", "space_group": "Fd-3m", "property": "spin–orbit splittings at the band edges", "method": {"name": "r²SCAN with spin–orbit coupling", "program": "dft", "known_error": "In our tests on 11 semiconductors with no atom heavier than tellurium, r²SCAN's split-off energies were typically 5% under the measured ones (in Carrier and Wei, arXiv:cond-mat/0403409), while its gaps are usually too narrow, and its spin splittings have had only one test against measurement (Sakano et al., arXiv:1205.3005)."}, "notes": ["The bands, and so the gap, were made self-consistent with spin–orbit coupling, with no atom moved.", "The crystal has an inversion, which with time reversal keeps every level twofold, so no band's spins are split.", "The remaining notes are on the crystal's structure and ground state.", "The gap in r²SCAN+rVV10 is typically 20 to 30% too narrow, by our tests."], "structure": {"origin_choice": 2, "cell": {"a": 12.198}, "sites": [["Ca", "32e", 0.2368, 0.2368, 0.2368], ["As", "16c", 0, 0, 0], ["Se", "8b", 0.375, 0.375, 0.375]], "relaxed_in": "r²SCAN+rVV10", "starting_structure": "a calculated one from the Alexandria database"}, "values": {"r²SCAN_gap_without_the_coupling_eV": 1.43, "r²SCAN_gap_with_the_coupling_eV": 1.38, "valence_top_at": "Γ", "conduction_bottom_at": "Γ", "valence_spin_splitting_meV": 0, "valence_spin_splitting_coefficient_α_eV_Å": 0, "conduction_spin_splitting_meV": 0, "conduction_spin_splitting_coefficient_α_eV_Å": 0}, "ground_state": {"method": "r²SCAN+rVV10", "program": "dft", "energy_above_hull_meV_per_atom": 128, "magnetic_order": "none"}, "notes_on_the_results": {"notes": ["Without the coupling, the valence edge at Γ is a threefold level. With it, the second pair of levels there lies under 1 meV lower than the first, and the third 87 meV lower. The closest fit to one threefold level has a split-off energy of 87 meV. That doesn't count as a value, since without the coupling another level lies only 53 meV beyond it, and may be among those pairs.", "Without the coupling, the conduction edge isn't a threefold level that lies clear of the other bands, so it gets no split-off energy."]}, "run_times": {"this_property": ["r²SCAN single point, 2 runs (14 atoms): 6 s (3×3×3 k-mesh) and 12 s (5×5×5 k-mesh) on 4 vCPUs (AMD EPYC).", "r²SCAN single point with band energies, 2 runs (14 atoms, 3×3×3 k-mesh): 11 s (bands at 13 k-points) and 14 s (bands at 22 k-points) on 4 vCPUs (AMD EPYC).", "r²SCAN+SOC single point with band energies (14 atoms, 3×3×3 k-mesh, with a search for the band edges over many further k-points): 8 s on 16 vCPUs (AMD EPYC).", "Together these used 5.0 vCPU-minutes."]}}